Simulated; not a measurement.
{"formula": "Ti2Fe3Sb2", "space_group": "R3m", "property": "altermagnetism and spin splitting", "method": {"name": "r²SCAN", "program": "dft", "known_error": "Its classing of a given order agreed with a second analysis for all 137 antiferromagnets in our tests, so it is as sure as the calculated order and structure."}, "notes": ["The values leave out spin–orbit coupling.", "The remaining notes are on the crystal's structure and ground state.", "r²SCAN puts the magnetic metals Cr, Fe and Co too low in energy beside many of their compounds, so one that has been made can seem unstable, most of all where that element is among its competing phases.", "r²SCAN can give a metal moments that are too large, or that the real one lacks, and can choose the wrong order."], "caution": "The crystal's structure or ground state is in some doubt; see the notes after the results.", "structure": {"cell": {"a": 4.235, "c": 20.608}, "sites": [["Ti", "3a", 0, 0, 0], ["Ti", "3a", 0, 0, 0.4946], ["Fe", "3a", 0, 0, 0.1247], ["Fe", "3a", 0, 0, 0.6206], ["Fe", "3a", 0, 0, 0.8735], ["Sb", "3a", 0, 0, 0.2512], ["Sb", "3a", 0, 0, 0.7451]], "relaxed_in": "r²SCAN", "starting_structure": "a calculated one from the Open Quantum Materials Database"}, "values": {"is_altermagnet": false, "largest_spin_moment_within_a_sphere_μB": 1.53}, "ground_state": {"method": "r²SCAN", "program": "dft", "energy_above_hull_meV_per_atom": 101, "magnetic_order": "antiferromagnetic"}, "notes_on_the_results": {"notes": ["In the calculated order, spins are opposed in 1/3 of the Fe2–Fe3 pairs at 2.95 Å and in 1/3 of the Fe1–Fe3 pairs at 2.97 Å. An element's sites are numbered as they come in the structure. The real crystal's pattern can be another.", "It isn't an altermagnet, since a translation takes one spin's atoms to the other's, which makes the two spins' bands the same at every k-point. None of the orders that were searched is one.", "The remaining notes are on the crystal's structure and ground state.", "In its magnetic order, a distortion strains the crystal by up to 0.5% and shifts atoms by up to 0.02 Å, which is averaged out in the structure that is given.", "The ground state's bands, in r²SCAN, touch or overlap only slightly, and that functional can close a real gap."]}}